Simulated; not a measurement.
{"formula": "NaHg5", "space_group": "Cmmm", "property": "optical response and colour of a metal", "method": {"name": "r²SCAN", "program": "dft", "known_error": "In our tests on 21 metals, its reflectance near 633 nm missed the measured one by 4 percentage points in the median, but by 19 to 28 in copper, TiN and AuAl₂, and in an earlier test by 38 in VN."}, "notes": ["The spectrum is that of independent particles, without local fields or spin–orbit coupling. The free electrons' damping isn't calculated, but taken as 0.1 eV. The transitions between bands are smeared by 0.1 eV, and their lifetimes, which would smooth peaks and dips, are left out.", "A reflectance is a flat surface's at normal incidence, and the colour is that of its mirror reflection in daylight. They and ε are means over polarisations. The film is free-standing and has that mean ε, and the sunlight is AM1.5G. The sphere is far smaller than the wavelength, and a value for a range is a mean over photon energy. The dip is the lowest clear local minimum from 390 to 750 nm, and its place is only rough.", "The lowest plasmon is taken as the first energy at which ε₁ rises through zero with an ε₂ under 2, or under 5 if that zero is sharp. The strongest peak of energy loss can lie far higher."], "structure": {"cell": {"a": 5.313, "b": 8.918, "c": 6.347}, "sites": [["Na", "2a", 0, 0, 0], ["Hg", "2d", 0, 0, 0.5], ["Hg", "8n", 0, 0.3314, 0.2483]], "relaxed_in": "r²SCAN", "starting_structure": "a calculated one from the Alexandria database"}, "values": {"unscreened_plasma_energy_of_free_electrons_eV": 6.08, "least_unscreened_plasma_energy_over_polarisations_eV": 5.94, "polarisation_of_plasmon_and_onset": "none, as they are those of the mean ε", "lowest_plasmon_eV": 6.89, "interband_onset_eV": null, "reflectance_percent": {"450 nm": 65, "550 nm": 53, "633 nm": 50, "650 nm": 50}, "permittivity_at_633_nm": {"ε1": -0.53, "ε2": 18}, "dip_in_reflectance": {"wavelength_nm": 700, "reflectance_percent": 48}, "interband_ε2": {"0.5 eV": 35, "0.75 eV": 29, "1 eV": 11, "1.25 eV": 12, "1.5 eV": 12, "2 eV": 17, "3 eV": 13, "5 eV": 1.8}, "plasmonic_quality_−ε1/ε2_at_633_nm": 0.03, "colour_CIELAB": {"L*": 78, "a*": 1, "b*": -10, "C*": 10}, "sunlight_absorbed_by_an_opaque_piece_percent": 35, "daylight_through_a_10_nm_film_percent": 23, "width_of_hyperbolic_range_eV": 0.0, "absorption_of_a_small_sphere_in_water_um2_per_um3": {"400 to 700 nm": 13, "700 to 1350 nm": 8.5}, "mean_interband_ε2_from_800_to_2500_nm": 18}, "ground_state": {"method": "r²SCAN", "program": "dft", "energy_above_hull_meV_per_atom": 0, "magnetic_order": "none"}, "notes_on_the_results": {"notes": ["The free electrons' plasma energy is 6.08 eV (5.9 along a, 6.2 along b and 6.1 along c). The mean ε₁ first rises through zero at 1.69 eV, but with an ε₂ of 16 that is too damped to count as a plasmon. The lowest zero that is sharp, or has little loss, is the plasmon at 6.89 eV. By axis, the lowest plasmons are: 6.98 eV (a zero at 1.56 eV is too damped) along a, 6.85 eV (a zero at 1.65 eV is too damped) along b and 6.85 eV (a zero at 1.74 eV is too damped) along c.", "Up to 8 eV, the mean ε₂ of the transitions between bands has a local peak of 22 at 2.5 eV. It is already over 1 at 0.3 eV, the lowest energy that is looked at, so no onset is given. A clear window, in which it stays under 1 just above the plasmon, is looked for only where the plasmon lies under 5 eV.", "At 633 nm, by axis, ε is −1.2 + 20i along a, −5.0 + 23i along b and 4.6 + 9.5i along c. Depending on the polarisation, it reflects 55% along a, 60% along b and 36% along c, a contrast of 25 points by the unrounded values.", "Between 0.5 and 5 eV, a small sphere of it in water absorbs with its most prominent peak at 1.63 eV, where its cross-section for each volume is 16 μm² per μm³ and ε is −3.3 + 5.9i for the polarisation that absorbs most. By 5 eV that cross-section has risen further, to 286. The sphere's plasmon needs ε₁ near −3.5 and a small ε₂.", "From 1.56 eV to 2.67 eV, ε₁ is negative for one polarisation and positive for another, and that is the widest of several such stretches. But to count as hyperbolic it has to be larger in size than ε₂ in both, and no such range is 0.05 eV wide. Within that stretch it comes nearest at 2.08 eV, where ε is −0.07 + 20i along a, −5.5 + 21i along b and 5.8 + 11i along c.", "The remaining notes are on the crystal's structure and ground state.", "The crystal's relaxation began in space group C2/m with 6 atoms in the primitive cell, and ended within 0.03 Å of the higher symmetry of space group Cmmm."]}, "run_times": {"this_property": ["r²SCAN single point with independent-particle optics (6 atoms, 384 k-points, 96-point k-mesh for the optics, 99 bands, k·p interpolation between the k-points): 1.8 min on 4 vCPUs (Intel Xeon)."]}}